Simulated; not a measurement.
{"formula": "FeIr8", "space_group": "I4/mmm", "property": "magnetic ground state among collinear orders", "method": {"name": "r²SCAN", "program": "dft", "known_error": "On metals of V to Ni other than oxides and halides in our tests, it told rightly whether a magnet has a net moment or is an antiferromagnet in 82 of 96, made strong magnets' net moments 14% too large on average, and gave moments to 13 of 22 that have no magnetic order. Its competing phases and elements may have used one too. Put on one zero, their energies agreed within 0.13 meV per atom in nine of ten, but about one magnetic run in fifty ended in another state."}, "notes": ["The moments are spins alone, and a site's is that within a sphere whose radius is about 0.4 of its atom's shortest bond.", "A label such as Ir1 counts that element's sites, in the structure's order.", "The values with spin–orbit coupling rest on a further run, with no atom moved and the spins started along c. All the others leave it out.", "The polarisation is averaged over about 0.1 eV.", "Moments that are too large can reverse the polarisation's sign, as they do in iron.", "r²SCAN puts the magnetic metals Cr, Fe and Co too low in energy beside many of their compounds, so one that has been made can seem unstable, most of all where that element is among its competing phases.", "In our tests r²SCAN made most magnetic metals' net moments too large, a few by over half. A weak moment can be several times too large, and even a large one may not be real."], "caution": "Some of these results are doubtful; see the notes after them.", "structure": {"cell": {"a": 8.118, "c": 3.827}, "sites": [["Fe", "2a", 0, 0, 0], ["Ir", "8h", 0.3344, 0.3344, 0], ["Ir", "8i", 0.3325, 0, 0]], "relaxed_in": "r²SCAN", "starting_structure": "a calculated one from the Alexandria database"}, "values": {"magnetic_order": "ferromagnetic", "kind_of_order_is_decided_in_this_method": true, "net_moment_μB_per_formula_unit": 1.8, "magnetisation_T": 0.17, "site_moments_μB": {"Fe": 3.07, "Ir1": -0.2, "Ir2": -0.08}, "spin_polarisation_at_fermi_level_percent": 17, "with_spin_orbit": {"sizes_of_spin_moments_μB": {"Fe": 3.05, "Ir": 0.14}, "net_spin_moment_μB_per_formula_unit": 1.73}, "without_it_on_the_same_k_points": {"sizes_of_spin_moments_μB": {"Fe": 3.05, "Ir": {"from": 0.11, "to": 0.22}}, "net_spin_moment_μB_per_formula_unit": 1.59}, "list_of_orders": [{"order": "parallel spins", "energy_meV_per_magnetic_atom": 0}, {"order": "spins opposed in none of the Fe–Fe pairs at 3.83 Å and 1/4 at 6.05 Å", "energy_meV_per_magnetic_atom": 54}, {"order": "spins opposed in none of the Fe–Fe pairs at 3.83 Å and half at 6.05 Å", "energy_meV_per_magnetic_atom": 104}, {"order": "spins opposed in none of the Fe–Fe pairs at 3.83 Å and all at 6.05 Å", "energy_meV_per_magnetic_atom": 118}, {"order": "spins opposed in all of the Fe–Fe pairs at 3.83 Å and half at 6.05 Å", "energy_meV_per_magnetic_atom": 124}]}, "ground_state": {"method": "r²SCAN", "program": "dft", "energy_above_hull_meV_per_atom": 38}, "notes_on_the_results": {"notes": ["By their coarse meshes of k-points, the list's energies can be several meV off.", "This is the lowest state found from six collinear starts. The list's distances and energies, per Fe, are from rougher runs with fewer k-points, on the structure relaxed from parallel spins. With the two compared states relaxed and with the full k-points, the best other state of short period lies 103 meV per Fe higher. An order that turns over less often, as with two layers up and two down, lies closer to parallel spins, at +65 meV per Fe with the full k-points, but isn't counted as the best other state. The list leaves out the state without moments, which lies at +844."]}}